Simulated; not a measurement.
{"what": "The least recoil energy that knocks H off a surface, as in sputtering and in the ion step of plasma atomic layer etching", "surface": "Si₀.₅Ge₀.₅(100)-(2×1), with one H on each dimer atom, then modified (added O: 24 in the cell, or 19.6 per nm²)", "kick": "It's given to the H atom, along the outward normal.", "series": "Other records change the material, its ending, the modifier, its coverage, the kicked atoms or the angle.", "method": "Born–Oppenheimer molecular dynamics in plane-wave PAW DFT, with r²SCAN in VASP, a cutoff of 400 eV and no dipole correction. It has a shifted 2×2 mesh, Gaussian smearing of 0.08 eV, whose free energy it follows, and the PAW files Ge, H, O and Si.", "search": "The kicked atoms are given one common velocity, and the rest start still, at 0 K. Velocity Verlet moves them on VASP's forces, with no thermostat and a time step that keeps each move under about 0.1 Å. As bonds stretch, the electrons are solved again from spin-polarised starts, and a lower state is taken. A trial near the threshold then goes back to about where that state became the lower. The energy that it still gains is added to the outward motion of the kicked atoms and their ligands. A trial ends once the leading atom has turned back, or has come clear, with whatever it carries, by 2.5 Å more than the covalent radii's sum and at least 4 Å, or by 0.8 Å less once it's over the whole slab and pulled by under 0.2 eV/Å. One that does neither in 1.6 ps or 700 steps, or that nears the slab's next image, counts as not leaving. One that is clear counts as leaving if it has energy to spare. That is its kinetic energy along the normal, less the binding that remains and the numerical drift of the total energy, of which a hot molecule, or one with atoms that weren't kicked, is charged only its rise's share. The binding comes from the slab and the fragment calculated apart, each neutral and as it stands. Kicks are tried until one that takes it off and one that doesn't lie within 6%. That assumes that a stronger kick never does less, which can fail where the atom runs into others or can take them with it. Where that seemed likely, a weaker kick was tried too.", "limits": "This is one site and one direction, and counts only the first flight. What leaves is taken to be neutral, and the electrons stay in their lowest state that was found. Their total spin is free to change, which a real flight may be too quick for, and would then cost more. There are no vibrations, which would spread the threshold, and no spin–orbit coupling, which would lower it for a heavy open-shell atom. It isn't the ion energy at which sputtering begins, since an ion passes on only part of its energy, and that has to be turned outwards.", "check_against_measurements": "Three thresholds in r²SCAN were checked against electron-beam damage. A threshold's largest part is the energy to free an atom, which was checked by 24 elements' cohesive energies, without zero-point or spin–orbit terms. In r²SCAN those are a mean of 0.36 eV (6%) off, and the differences between elements 0.51 eV (25%), of which 94% have the right sign. The three thresholds meet the marks that were set beforehand, and those differences miss theirs, of 20%. Neither check has a surface of this sort, so it's unchecked.", "slab": "Ge₂₈H₂₄O₂₄Si₂₈, over 122 Å². The slab was cut from the bulk crystal, with 7 atomic layers and an H-capped back. The lowest 2 layers and their H are held. Of the surface before its modification: The alloy is one random arrangement, with each layer half Ge and every dimer Si–Ge, whereas Ge gathers at a real face. The modified layer is the lowest, in r²SCAN+rVV10 in our DFT code, of those that learned potentials proposed after 10,544 trial structures. A plasma leaves a layer that is less ordered, and often thicker. Its lattice is r²SCAN+rVV10's, from our DFT code. Its free atoms were relaxed in r²SCAN in VASP, to a largest force of 0.03 eV/Å.", "threshold_in_r²SCAN": {"eV": 5.52, "between_eV": [5.376, 5.672], "found": "as the middle of those two kicks, to within 2.7%", "the_H_leaves_just_above_it_as": "H", "ratio_to_the_frozen_removal_energy": 1.06}, "the_kicked_atoms": {"about": "In r²SCAN, before the kick. Bonds are judged by distance, up to 1.25 times the covalent radii's sum, but none is counted between a compound's cations, and only one for an H on a non-metal. Bader's charges scatter by about 0.1 e between like atoms, and divide a bond between the host's own atoms unreliably.", "kicked_mass_Da": 1.0, "depth_of_the_H_under_the_highest_atom_Å": 0.63, "bonds_to_the_rest_Å": {"H–O": [0.96]}, "Bader_charges_e": {"the_kicked_H": 0.65, "mean_of_the_atoms_that_hold_it": {"O": -1.45}}, "the_slab's_gap_on_these_k_points_eV": 1.46}, "frozen_removal_energy": {"about": "The energy to take the kicked atoms far away with every atom frozen, theirs and the slab's, as single points on the r²SCAN structure. The slab and the free atoms are each neutral, and each the lowest that a few starting spins led to. The other methods start from r²SCAN's electronic states, and only rVV10 has long-range dispersion. Nothing relaxes, so it's more than a desorption energy.", "eV": {"r²SCAN": 5.2, "r²SCAN+rVV10": 5.23, "PBEsol": 5.18, "RPBE": 4.83, "HSE06": 5.39}, "the_methods": "agree that it costs energy", "spread_eV": 0.57, "spread_%_of_r²SCAN's": 10.9, "moments_in_r²SCAN_μB": {"free H": 1, "the slab that is left": 0.9}}, "trials_in_r²SCAN": [{"kick_eV": 5.376, "outcome": "the H turned back", "after_fs": 28, "steps_calculated": 35, "highest_rise_Å": 1.57, "gained_by_changes_of_spin_state_eV": 0.05, "drift_of_the_total_energy_%_of_the_kick": 0.7}, {"kick_eV": 5.672, "outcome": "H leaves", "after_fs": 23, "steps_calculated": 37, "highest_rise_Å": 2.44, "kinetic_energy_along_the_normal_eV": 0.2, "binding_that_remains_eV": 0.02, "spare_eV": 0.14, "gained_by_changes_of_spin_state_eV": 0.06, "drift_of_the_total_energy_%_of_the_kick": 0.6}, {"kick_eV": 7.586, "outcome": "H leaves", "after_fs": 10, "steps_calculated": 33, "highest_rise_Å": 2.46, "kinetic_energy_along_the_normal_eV": 2.26, "binding_that_remains_eV": 0.02, "spare_eV": 2.19, "gained_by_changes_of_spin_state_eV": 0.01, "drift_of_the_total_energy_%_of_the_kick": 0.6}], "the_slowest_flight_that_left": {"about": "In r²SCAN, after the kick of 5.672 eV. The rise, the kinetic energy and the pull are along the normal, for the centre of mass of the kicked atoms with any ligands that hung on them, less any that have broken away. Their moment is that within the PAW spheres, which hold only part of it.", "columns": ["fs", "rise_Å", "kinetic_energy_eV", "the_cell's_potential_energy_eV", "pull_back_eV_per_Å", "moment_μB"], "rows": [[1.78, 0.53, 3.24, 2.39, 6.0, 0.0], [4.49, 1.03, 0.99, 4.45, 2.36, 0.26], [9.72, 1.55, 0.33, 5.06, 0.48, 0.35], [16.61, 2.04, 0.22, 5.12, 0.09, 0.38]], "hardest_pull_eV_per_Å": 6.1, "at_a_rise_of_Å": 0.44, "as_H_comes_clear": {"angle_from_the_normal_deg": 42, "kinetic_energy_of_its_sideways_motion_eV": 0.17, "kinetic_energy_of_the_slab_eV": 0.26, "largest_move_of_an_atom_of_the_slab_Å": 0.17}}, "least_energy_of_a_particle_that_could_give_the_kick": {"about": "By the kinematics of one elastic head-on collision, from the r²SCAN threshold. They hold only for one direct hit from behind the atom, as by an electron that has crossed a thin foil, and aren't thresholds for a plasma's ions.", "an_ion_eV": {"He": 8.59, "Ne": 30.5, "Ar": 57.5, "Kr": 118.0, "Xe": 183.0}, "an_electron_keV": 2.53}, "tests_of_the_method": {"The frozen removal energy in r²SCAN on a Γ-centred 3×3 mesh": {"eV": 5.21, "difference_eV": 0.0, "difference_%": 0.0}}, "structure": {"about": "In Å, with atoms counted from 0.", "cell": [[11.067, 0.0, 0.0], [0.0, 11.067, 0.0], [0.0, 0.0, 27.0]], "symbols": ["Si", "Si", "Ge", "Si", "Ge", "Si", "Ge", "Ge", "Ge", "Si", "Ge", "Si", "Si", "Si", "Ge", "Ge", "H", "H", "H", "H", "H", "H", "H", "H", "H", "H", "H", "H", "H", "H", "H", "H", "Si", "Ge", "Ge", "Si", "Si", "Si", "Si", "Ge", "Ge", "Ge", "Ge", "Ge", "Ge", "Si", "Ge", "Si", "Ge", "H", "H", "H", "O", "H", "O", "O", "O", "O", "H", "O", "O", "Si", "Si", "Si", "Si", "Si", "Si", "Ge", "H", "H", "O", "O", "O", "O", "O", "O", "O", "H", "O", "O", "Ge", "Si", "Ge", "Ge", "Si", "Ge", "Si", "Si", "Si", "Si", "Si", "Ge", "Ge", "O", "O", "O", "O", "O", "O", "O", "Ge", "Ge", "Ge", "O"], "positions": [[8.3, 5.533, 2.959], [0.0, 8.3, 2.959], [8.3, 0.0, 2.959], [0.0, 2.767, 2.959], [2.767, 5.533, 2.959], [5.533, 8.3, 2.959], [2.767, 0.0, 2.959], [5.533, 2.767, 2.959], [9.683, 4.15, 4.343], [1.383, 6.917, 4.343], [9.683, 9.683, 4.343], [1.383, 1.383, 4.343], [4.15, 4.15, 4.343], [6.917, 6.917, 4.343], [4.15, 9.683, 4.343], [6.917, 1.383, 4.343], [7.483, 4.721, 2.046], [9.133, 6.326, 2.044], [0.831, 9.102, 2.049], [10.237, 7.505, 2.044], [7.467, 10.225, 2.018], [9.121, 0.841, 2.006], [10.257, 1.954, 2.036], [0.807, 3.582, 2.037], [3.584, 6.371, 2.0], [1.93, 4.685, 2.029], [6.342, 9.119, 2.042], [4.724, 7.488, 2.036], [1.928, 10.234, 2.017], [3.598, 0.842, 2.015], [6.372, 3.599, 2.017], [4.704, 1.916, 2.021], [0.074, 5.563, 5.686], [2.729, 8.3, 5.792], [11.039, 0.018, 5.704], [2.812, 2.725, 5.719], [5.58, 11.035, 5.711], [1.557, 4.265, 6.998], [1.26, 9.669, 7.091], [4.17, 1.208, 7.137], [6.95, 9.687, 7.139], [2.685, 5.567, 8.699], [11.141, 8.279, 8.64], [8.358, 11.056, 8.655], [1.329, 6.886, 10.314], [9.993, 9.908, 10.017], [8.854, 9.364, 12.041], [10.773, 7.373, 13.666], [2.528, 8.771, 13.241], [9.633, 2.164, 12.265], [3.384, 8.878, 14.485], [7.344, 6.069, 13.932], [0.044, 10.871, 10.774], [-0.26, 11.782, 13.13], [1.921, 12.317, 9.108], [5.267, 9.202, 9.868], [1.332, 7.482, 13.437], [0.66, 3.237, 10.048], [10.538, 7.108, 15.092], [3.57, 8.548, 11.804], [10.046, 8.756, 13.242], [2.571, 11.008, 8.399], [4.002, 9.691, 10.741], [1.977, 2.303, 10.338], [6.763, 5.099, 13.0], [5.366, 0.826, 12.392], [0.759, 11.366, 12.167], [4.091, 3.818, 12.513], [8.139, 10.464, 12.815], [2.753, 3.997, 13.244], [2.866, 9.95, 9.617], [7.671, 3.761, 12.876], [4.691, 2.182, 12.915], [4.315, 11.099, 11.437], [6.728, 1.022, 11.546], [1.7, 12.643, 11.76], [5.623, -0.17, 13.659], [5.983, 0.209, 14.466], [1.681, 10.267, 12.877], [5.235, 4.822, 13.453], [5.484, 5.566, 5.766], [8.271, 8.317, 5.678], [8.236, 2.79, 5.811], [4.145, 6.978, 7.324], [6.671, 4.047, 7.166], [9.779, 7.073, 6.994], [9.546, 1.243, 7.065], [5.712, 8.307, 8.582], [8.868, 5.645, 8.554], [0.092, 3.413, 8.523], [7.406, 6.902, 10.728], [10.422, 5.339, 11.221], [8.846, 3.292, 11.563], [6.753, 7.279, 9.303], [9.958, 4.474, 8.736], [-0.568, 2.009, 8.145], [10.134, 6.136, 12.819], [8.847, 6.287, 10.125], [7.457, 4.919, 8.32], [7.625, 8.08, 11.769], [5.451, 2.647, 8.664], [3.817, 3.813, 10.069], [7.35, 1.817, 10.033], [6.64, 5.713, 11.466]], "held_atoms": [0, 1, 2, 3, 4, 5, 6, 7, 8, 9, 10, 11, 12, 13, 14, 15, 16, 17, 18, 19, 20, 21, 22, 23, 24, 25, 26, 27, 28, 29, 30, 31], "kicked_atoms": [77], "direction_of_the_kick": [0, 0, 1], "moves_of_over_0.2_Å_by_the_end_of_the_trial_at_5.672_eV": {"H 77": [-1.06, -0.56, 2.44]}}, "run_times": ["r²SCAN relaxation in VASP (104 atoms): 1,982 s on 32 vCPUs (AMD EPYC).", "single point in VASP (r²SCAN), 6 runs (103 to 104 atoms): 158 to 1,676 s each on 32 vCPUs (AMD EPYC, Intel Xeon).", "single points of a free atom or molecule in VASP, in several spin states (r²SCAN) (1 atoms): 19 s on 16 vCPUs (Intel Xeon).", "a leg of a r²SCAN trajectory in VASP, 7 runs (104 atoms): 2,091 to 4,896 s each on 32 vCPUs (AMD EPYC).", "single points in VASP (r²SCAN, r²SCAN+rVV10, PBEsol, RPBE), 2 runs (103 to 104 atoms): 266 to 2,107 s each on 32 vCPUs (AMD EPYC, Intel Xeon).", "single points of a free atom or molecule in VASP, in several spin states (r²SCAN, r²SCAN+rVV10, PBEsol, RPBE) (1 atoms): 44 s on 16 vCPUs (Intel Xeon).", "r²SCAN single point in VASP, with Bader's charges by critic2 (104 atoms): 145 s on 32 vCPUs (AMD EPYC).", "single points in VASP (r²SCAN, HSE06), 2 runs (103 to 104 atoms): 1,777 to 6,240 s each on 32 vCPUs (AMD EPYC).", "single points of a free atom or molecule in VASP, in several spin states (r²SCAN, HSE06) (1 atoms): 64 s on 16 vCPUs (AMD EPYC)."]}